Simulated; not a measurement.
{"formula": "Ba3Ca3Cr2N8", "space_group": "P2_12_12_1", "property": "electric field gradients and quadrupole couplings", "method": {"name": "r²SCAN", "program": "dft", "known_error": "In our tests on 74 crystals, 83 quadrupole couplings of various elements lay typically 10% from the measured ones, and within 25% four times in five, though small ones can be far off."}, "notes": ["The gradients are for atoms at rest. Vzz is the tensor's principal value of largest size. A coupling is the size of eQVzz/h, for the isotope's tabulated quadrupole moment Q (Stone, IAEA, INDC(NDS)-0833, 2021). A site's number counts its element's sites in the structure's order.", "The remaining notes are on the crystal's structure and ground state.", "The gap in r²SCAN is typically 20 to 30% too narrow, by our tests."], "caution": "Some of these results are doubtful; see the notes after them.", "structure": {"cell": {"a": 9.392, "b": 10.01, "c": 11.464}, "sites": [["Ba", "4a", 0.0678, 0.0057, 0.3664], ["Ba", "4a", 0.0711, 0.5142, 0.6288], ["Ba", "4a", 0.1211, 0.7221, 0.8952], ["Ca", "4a", 0.1436, 0.2101, 0.1153], ["Ca", "4a", 0.2099, 0.6257, 0.3561], ["Ca", "4a", 0.2194, 0.1292, 0.6484], ["Cr", "4a", 0.036, 0.8447, 0.6275], ["Cr", "4a", 0.0433, 0.3453, 0.3598], ["N", "4a", 0.0541, 0.9791, 0.0852], ["N", "4a", 0.0693, 0.4643, 0.9357], ["N", "4a", 0.0712, 0.7414, 0.2165], ["N", "4a", 0.0761, 0.2418, 0.7912], ["N", "4a", 0.1229, 0.2565, 0.4729], ["N", "4a", 0.125, 0.7537, 0.5208], ["N", "4a", 0.165, 0.9121, 0.7209], ["N", "4a", 0.1726, 0.4018, 0.2629]], "relaxed_in": "r²SCAN", "starting_structure": "a guess, made by putting other elements into another crystal's structure, and relaxing or resizing it with learned potentials"}, "values": {"sites": {"Ba1": {"Vzz_1e21_V_per_m2": 8.65, "asymmetry": 0.32, "isotope": "137Ba", "quadrupole_coupling_size_MHz": 49.3, "highest_NQR_line_MHz": 25.1}, "Ba2": {"Vzz_1e21_V_per_m2": 5.87, "asymmetry": 0.81, "isotope": "137Ba", "quadrupole_coupling_size_MHz": 33.5, "highest_NQR_line_MHz": 18.5}, "Ba3": {"Vzz_1e21_V_per_m2": -14.1, "asymmetry": 0.59, "isotope": "137Ba", "quadrupole_coupling_size_MHz": 80.3, "highest_NQR_line_MHz": 42.5}, "Ca1": {"Vzz_1e21_V_per_m2": -2.52, "asymmetry": 0.66, "isotope": "43Ca", "quadrupole_coupling_size_MHz": 2.49, "highest_NQR_line_MHz": 0.508}, "Ca2": {"Vzz_1e21_V_per_m2": 2.92, "asymmetry": 0.85, "isotope": "43Ca", "quadrupole_coupling_size_MHz": 2.88, "highest_NQR_line_MHz": 0.568}, "Ca3": {"Vzz_1e21_V_per_m2": 3.37, "asymmetry": 0.59, "isotope": "43Ca", "quadrupole_coupling_size_MHz": 3.33, "highest_NQR_line_MHz": 0.686}, "Cr1": {"Vzz_1e21_V_per_m2": 1.73, "asymmetry": 0.57, "isotope": "53Cr", "quadrupole_coupling_size_MHz": 6.27, "highest_NQR_line_MHz": 3.3}, "Cr2": {"Vzz_1e21_V_per_m2": -1.27, "asymmetry": 0.59, "isotope": "53Cr", "quadrupole_coupling_size_MHz": 4.62, "highest_NQR_line_MHz": 2.44}, "N1": {"Vzz_1e21_V_per_m2": 1.23, "asymmetry": 0.73, "Vzz_axis": "at 74° to its shortest bond (to Cr)", "isotope": "14N", "quadrupole_coupling_size_MHz": 0.608, "highest_NQR_line_MHz": 0.568}, "N2": {"Vzz_1e21_V_per_m2": 1.68, "asymmetry": 0.45, "Vzz_axis": "at 73° to its shortest bond (to Cr)", "isotope": "14N", "quadrupole_coupling_size_MHz": 0.831, "highest_NQR_line_MHz": 0.717}, "N3": {"Vzz_1e21_V_per_m2": -1.2, "asymmetry": 0.91, "Vzz_axis": "towards a neighbouring Cr", "isotope": "14N", "quadrupole_coupling_size_MHz": 0.593, "highest_NQR_line_MHz": 0.579}, "N4": {"Vzz_1e21_V_per_m2": 1.38, "asymmetry": 0.46, "Vzz_axis": "at 87° to its shortest bond (to Cr)", "isotope": "14N", "quadrupole_coupling_size_MHz": 0.683, "highest_NQR_line_MHz": 0.591}, "N5": {"Vzz_1e21_V_per_m2": 1.12, "asymmetry": 0.71, "Vzz_axis": "at 81° to its shortest bond (to Cr)", "isotope": "14N", "quadrupole_coupling_size_MHz": 0.553, "highest_NQR_line_MHz": 0.514}, "N6": {"Vzz_1e21_V_per_m2": -1.13, "asymmetry": 0.29, "Vzz_axis": "at 18° to its shortest bond (to Cr)", "isotope": "14N", "quadrupole_coupling_size_MHz": 0.557, "highest_NQR_line_MHz": 0.458}, "N7": {"Vzz_1e21_V_per_m2": -1.21, "asymmetry": 0.39, "Vzz_axis": "at 69° to its shortest bond (to Cr)", "isotope": "14N", "quadrupole_coupling_size_MHz": 0.6, "highest_NQR_line_MHz": 0.508}, "N8": {"Vzz_1e21_V_per_m2": 0.35, "asymmetry": 0.53, "Vzz_axis": "at 56° to its shortest bond (to Cr)", "isotope": "14N", "quadrupole_coupling_size_MHz": 0.175, "highest_NQR_line_MHz": 0.155}}}, "ground_state": {"method": "r²SCAN", "program": "dft", "energy_above_hull_meV_per_atom": 0, "magnetic_order": "none"}, "notes_on_the_results": {"notes": ["By Löwdin's projections, N1's p orbital along the axis of Vzz holds 1.37 electrons, and the two across it 1.37 each on average; N2's p orbital along the axis of Vzz holds 1.35 electrons, and the two across it 1.36 each on average; N4's p orbital along the axis of Vzz holds 1.36 electrons, and the two across it 1.38 each on average. These counts move charge from anions to cations, so they compare only between sites with like neighbours, and to about 0.03 electron. In our tests an imbalance of under 0.2 electron followed the gradient poorly.", "Where the asymmetry is near 1, Vzz's sign and axis say little."]}, "run_times": {"this_property": ["r²SCAN single point with electric field gradients (64 atoms, 36 k-points): 39 s on 16 vCPUs (AMD EPYC).", "r²SCAN single point (64 atoms, 36 k-points): 2.5 min on 16 vCPUs (Intel Xeon).", "Together these used 51 vCPU-minutes."]}}